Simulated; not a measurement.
{"formula": "Tl2InPuBr6", "space_group": "P2_1/c", "property": "Bader charges", "method": {"name": "r²SCAN+U (U = 1 eV on Pu), with Bader's analysis of the density", "program": "our DFT code", "known_error": "In our tests on over 100 crystals, our DFT code's and VASP's mean charges of an element differed by 0.01 e in the median, and by about 0.3 e at most, in perchlorates, where our DFT code's match a calculation with all the electrons."}, "notes": ["A Bader charge is not an oxidation state: in a salt it's usually smaller, and in an alloy it also counts how the atoms share the space.", "Our own script averages the atoms' charges, and gives any maximum of the density on a bond between two like atoms of a non-metal or metalloid to those atoms.", "The values leave out spin–orbit coupling.", "The remaining notes are on the crystal's structure and ground state.", "r²SCAN+U can choose the wrong magnetic order, or give one to a crystal that really has none."], "caution": "The crystal's structure or ground state is in some doubt; see the notes after the results.", "structure": {"cell": {"a": 7.656, "b": 8.658, "c": 12.963, "beta": 120.94}, "sites": [["Tl", "4e", 0.1956, 0.0926, 0.7371], ["In", "2a", 0, 0, 0], ["Pu", "2d", 0.5, 0, 0.5], ["Br", "4e", 0.1379, 0.1647, 0.451], ["Br", "4e", 0.2678, 0.7148, 0.422], ["Br", "4e", 0.4117, 0.0617, 0.2597]], "relaxed_in": "r²SCAN+U (U = 1 eV on Pu)", "starting_structure": "a calculated one from the Alexandria database"}, "values": {"mean_charges_e": {"Tl": 0.72, "In": 0.76, "Pu": 1.94, "Br": -0.69}, "mean_basin_volumes_Å3": {"Tl": 33.6, "In": 31.9, "Pu": 21.5, "Br": 40.8}}, "ground_state": {"method": "r²SCAN+U", "program": "our DFT code", "energy_above_hull_meV_per_atom": 32, "magnetic_order": "ferromagnetic", "kind_of_order_is_decided_in_this_method": false}, "notes_on_the_results": {"notes": ["The remaining notes are on the crystal's structure and ground state.", "The ground state's moments on plutonium are the spins alone, without the orbital moments that spin–orbit coupling brings. The real moments on plutonium, and their order, may be quite different, or they may vanish.", "The magnetic order is undecided, since the lowest states are too close to rank with confidence. The spins lie 7.7 Å or more apart and hardly couple, so they would be paramagnetic at all but the lowest temperatures."]}, "run_times": {"this_property": ["Our DFT code, r²SCAN+U single point with Bader charges (20 atoms, 60 k-points, spin-polarised): 1.7 min on 16 vCPUs (Intel Xeon)."]}}